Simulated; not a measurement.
{"formula": "In(NO3)3", "space_group": "Cc", "property": "second-order optical susceptibility", "method": {"name": "r²SCAN perturbation theory to third order, for the electrons at low frequency with the ions held", "program": "The DFT code, with our own scripts for the figures over directions", "known_error": "In our tests on 17 crystals with gaps over 1.5 eV in r²SCAN, a main entry was typically 15% from the one measured with infrared light and at worst 3 times it, in NaNO₂, and small entries were far rougher."}, "notes": ["The response has local fields but no excitons, and keeps r²SCAN's own gap, which is about 3.8 eV on its k-mesh, though a mesh can miss the band edges.", "d is half of χ⁽²⁾, in Voigt's notation with x along a, y along b and z normal to both. Symmetry, and Kleinman's at low frequency, gives the entries that aren't listed, and all change sign in the inverted crystal.", "A powder's d is Kurtz and Perry's root mean square over orientations, which ignores phase matching. The largest d is a size, without its sign.", "Miller's ratio is the powder's d over the cube of the mean linear susceptibility.", "The remaining notes are on the crystal's structure and ground state.", "The gap in r²SCAN is typically 20 to 30% too narrow, by our tests."], "caution": "The crystal's structure or ground state is in some doubt; see the notes after the results.", "values": {"powder_d_pm_per_V": 1.43, "largest_d_with_pump_and_harmonic_polarised_alike_pm_per_V": 2.93, "light_polarised_for_that_d": "at θ = 6° from z and φ = 0° from x", "d_pm_per_V": {"d33": -2.85, "d12": -0.92, "d11": 0.71, "d13": -0.44, "d31": 0.43, "d32": -0.4}, "refractive_indices_for_light_polarised": {"at θ = 83° from z and φ = 180° from x": 1.503, "along b": 1.517, "at θ = 7° from z and φ = 0° from x": 1.545}, "miller_ratio_pm_per_V": 0.627}, "structure": {"cell": {"a": 13.713, "b": 7.641, "c": 8.842, "beta": 122.23}, "sites": [["In", "4a", 0, 0.2292, 0], ["N", "4a", 0.0294, 0.4918, 0.7616], ["N", "4a", 0.2309, 0.162, 0.1845], ["N", "4a", 0.4321, 0.4388, 0.6996], ["O", "4a", 0.0424, 0.3321, 0.8116], ["O", "4a", 0.0559, 0.3864, 0.3635], ["O", "4a", 0.1615, 0.0593, 0.0649], ["O", "4a", 0.1908, 0.2958, 0.2156], ["O", "4a", 0.3361, 0.1312, 0.2678], ["O", "4a", 0.3648, 0.3312, 0.5858], ["O", "4a", 0.4074, 0.5103, 0.8023], ["O", "4a", 0.4879, 0.0118, 0.5952], ["O", "4a", 0.5246, 0.4723, 0.7075]], "relaxed_in": "r²SCAN", "starting_structure": "a calculated one from the Alexandria database"}, "ground_state": {"method": "r²SCAN", "program": "dft", "energy_above_hull_meV_per_atom": 0, "magnetic_order": "none"}, "notes_on_the_results": {"notes": ["The remaining notes are on the crystal's structure and ground state.", "The crystal's relaxation moved far from the starting structure."]}, "run_times": {"this_property": ["r²SCAN DFPT Raman tensors and χ⁽²⁾ with their ground state (26 atoms, 2×2×2 k-mesh, 3×3×3 k-mesh for the density and further k-points of its own for the field's response): 2.2 min on 16 vCPUs (Intel Xeon)."]}}